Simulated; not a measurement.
{"material": "amorphous SiO₂/largely crystalline HfO₂ with an oxide layer of 75% Th and 25% Ba", "family": "dipole layers between amorphous silica and largely crystalline hafnia", "design": {"dopant": "Th", "codopant": "Ba", "share": 25}, "added_cations_1e14_per_cm2": {"Ba": 1.81, "Th": 5.44}, "method": "Learned potentials made this structure. NEP89 quenched the two films, and PET-MAD relaxed them, and then, with every mass set to 25 u, melted the middle of the stack at 5000 K, held it at 3200 K for 4.5 ps, cooled it to 1400 K in 9 ps and then to 100 K, and relaxed it. r²SCAN at 500 eV (PAW, Γ point, dipole correction) then relaxed it for up to 12 steps, towards 0.12 eV/Å. Atoms tagged 0 stayed where the potentials put them, and those tagged 2 moved as one body. The undoped stacks' and crystalline oxides' values were calculated beforehand in the DFT code, with the same PAW files. A threshold shift is the vacuum step of a blank, which is the same stack with a layer of HfO₂, less this stack's.", "check_against_measurements": "This method missed its check: for six elements, differences between mean shifts were 0.32 V off, where 0.25 was allowed and predicting no change gives 0.44. That supports a large change's direction, and not its size. The other quantities are unchecked. No measured shift was compared for Ba. No measured shift was compared for Th.", "limits": "There is no silicon channel, gate metal or fixed charge, and the layer was put at the interface by hand. The potentials have no explicit long-range electrostatics. PET-MAD's energies favour large dipoles more than r²SCAN's do, so it probably exaggerates differences between layers. The slab's free faces can set its gap. The melt's height is fixed by an assumed volume for each oxide, which the added thickness mostly repeats.", "note": "This is one small glass. Its step scatters from glass to glass by 0.6 to 1.2 V, depending on the layer, so only the mean of many is a prediction. A state's shares are as the DFT code divides it among the atoms, and another division would give other shares.", "zero_of_the_shifts": "The blank only adds HfO₂ to HfO₂, which should shift nothing, yet its vacuum step lies 0.26 ± 0.05 V from that of the stack with no layer, for an unknown cause. So the zero of these shifts is unsure by about that much, and those from the blank were mostly more negative than the measured ones.", "threshold_shift_of_all_cells_V": {"mean": -0.793, "standard_error": 0.072, "cells": 128, "mean_from_the_stack_with_no_layer": -0.529}, "r2SCAN": {"vacuum_step_hafnia_less_silica_eV": -0.352, "slab_gap_eV": 3.795, "highest_filled_state_shares": {"O": 0.93, "Si": 0.0, "Hf": 0.04, "Th": 0.03, "Ba": 0.0}, "lowest_empty_state_shares": {"O": 0.57, "Si": 0.38, "Hf": 0.0, "Th": 0.03, "Ba": 0.01}, "threshold_shift_V": -1.293, "largest_force_left_eV_per_angstrom": 0.375, "dopants": {"Ba": {"effective_coordination_number": 6.41, "oxygen_bond_angstrom": 2.778, "share_of_its_oxygens_on_Si": 0.67, "share_of_its_oxygens_on_Hf": 0.13}, "Th": {"effective_coordination_number": 5.69, "oxygen_bond_angstrom": 2.352, "share_of_its_oxygens_on_Si": 0.41, "share_of_its_oxygens_on_Hf": 0.48}}, "Si_O_Si_bridges": 42, "oxygens_on_one_Si": 11, "O_O_bonds": 0}, "structure_from_the_learned_potentials": {"cell_angstrom": [10.5, 10.5, 30.0], "elements": "O Si Si O O Si Si O O Si O O Si O O O O O Si O O O O O O O O O Si O O Si O O O Si Si O O O Si O O O Si O O Si O O Si Si Si O Si O O O O Si O O Si Si Si O Si Si O O O O O O Hf O Hf Hf O O O O Hf Hf O Hf O O O O O O Hf Hf O O Hf Hf O O Hf O O Hf Hf O O O O Hf Hf O O Hf O O Hf O O O O O Hf O O Hf O Hf O Hf O O O O Hf O O O Hf O O O O Hf O Th Th Th Th O O O O O O O O Th O Th O Ba O Ba O O", "tags": "0111010000010110100011110101010100000000111101111010001110010101110110011122112221212211122212112211221222211112112111221212121112222212112211211111111111111111111111", "positions_angstrom": [[0.079, 10.281, 7.826], [6.743, 2.593, 13.972], [7.793, 6.17, 10.217], [0.719, 3.422, 9.914], [1.404, 2.57, 7.622], [7.174, 3.616, 9.128], [5.028, 10.358, 7.19], [2.867, 2.865, 5.512], [10.083, 4.404, 7.845], [9.795, 4.608, 6.234], [2.537, 8.238, 8.594], [8.571, 3.166, 9.698], [1.362, 2.436, 6.0], [8.554, 8.906, 12.233], [4.503, 1.298, 10.77], [9.0, 10.304, 5.667], [7.05, 7.542, 10.426], [5.268, 10.115, 8.769], [1.043, 3.939, 8.422], [8.203, 4.44, 5.883], [8.688, 9.288, 9.62], [2.917, 7.187, 11.86], [2.968, 4.516, 14.306], [1.173, 8.795, 10.577], [4.459, 1.349, 6.886], [7.12, 4.156, 13.656], [0.972, 0.906, 5.61], [3.829, 9.336, 10.877], [0.024, 10.211, 6.188], [4.362, 3.688, 12.139], [4.045, 9.175, 6.657], [5.283, 2.575, 11.412], [6.815, 3.069, 7.666], [0.403, 8.743, 5.667], [2.076, 5.134, 8.027], [9.358, 0.05, 8.878], [3.682, 5.298, 8.249], [0.218, 3.483, 5.473], [10.279, 6.094, 5.784], [7.656, 1.917, 5.547], [2.511, 5.88, 10.952], [9.741, 2.951, 12.054], [8.98, 5.739, 11.092], [2.441, 2.168, 13.101], [0.621, 7.326, 6.407], [3.73, 5.486, 9.889], [6.236, 1.92, 12.531], [4.979, 10.304, 10.347], [6.435, 9.979, 11.015], [2.228, 7.192, 6.196], [2.478, 8.801, 11.638], [4.264, 2.882, 6.358], [7.805, 0.562, 6.412], [8.265, 0.832, 7.957], [9.889, 2.642, 10.491], [6.023, 3.291, 10.182], [7.162, 5.284, 9.072], [6.435, 10.212, 6.408], [4.238, 3.925, 7.615], [8.53, 8.016, 13.644], [4.31, 6.599, 7.495], [1.213, 6.329, 10.092], [3.308, 7.849, 7.205], [2.894, 3.681, 12.923], [1.167, 7.747, 9.297], [9.902, 1.046, 10.063], [7.058, 3.302, 6.095], [7.698, 8.999, 10.885], [2.05, 4.684, 11.916], [5.545, 3.432, 5.478], [0.199, 7.421, 7.992], [1.524, 2.361, 18.352], [1.877, 5.108, 18.506], [1.724, 3.601, 20.596], [4.259, 3.658, 23.001], [0.377, 3.66, 24.475], [5.622, 9.056, 20.314], [5.321, 2.39, 16.91], [5.674, 5.412, 22.518], [3.145, 5.407, 22.713], [2.819, 0.156, 24.523], [3.683, 3.601, 16.978], [6.923, 1.907, 24.101], [0.677, 5.382, 20.261], [8.396, 5.408, 22.713], [6.924, 8.906, 24.101], [9.806, 7.088, 20.823], [4.413, 5.27, 18.907], [6.993, 3.111, 17.716], [8.068, 7.156, 24.525], [5.628, 3.66, 24.473], [5.672, 1.91, 22.516], [3.156, 3.6, 19.097], [1.674, 8.905, 24.103], [7.925, 1.778, 14.603], [2.261, 1.182, 15.72], [1.674, 5.406, 24.103], [4.26, 7.158, 23.002], [8.375, 9.037, 14.879], [1.466, 6.501, 16.29], [1.673, 1.907, 24.101], [0.378, 0.16, 24.474], [4.387, 3.637, 20.884], [9.511, 3.658, 23.001], [9.51, 7.159, 23.001], [0.377, 7.162, 24.477], [0.423, 1.911, 22.517], [9.711, 3.678, 20.82], [9.775, 0.117, 20.889], [8.653, 7.072, 19.038], [5.651, 5.301, 20.421], [3.146, 8.906, 22.713], [7.547, 10.386, 17.4], [8.301, 3.73, 19.121], [8.069, 0.156, 24.524], [1.497, 0.127, 19.656], [8.528, 10.439, 19.048], [9.945, 7.218, 13.966], [2.818, 7.154, 24.526], [3.145, 1.909, 22.712], [4.862, 7.187, 20.835], [8.395, 8.908, 22.713], [1.633, 0.436, 17.455], [2.82, 3.657, 24.527], [8.578, 7.334, 17.08], [9.509, 0.158, 23.0], [10.382, 3.96, 14.854], [5.601, 1.851, 20.461], [10.44, 10.497, 16.632], [4.259, 0.158, 23.0], [5.627, 0.162, 24.474], [0.425, 5.412, 22.519], [8.396, 1.909, 22.711], [5.627, 7.161, 24.476], [0.679, 8.919, 20.409], [0.424, 8.911, 22.517], [4.471, 0.153, 20.927], [9.75, 5.257, 18.788], [6.924, 5.406, 24.103], [5.674, 8.911, 22.518], [1.77, 7.276, 20.024], [9.325, 1.881, 18.986], [8.07, 3.656, 24.525], [0.454, 1.943, 20.268], [4.868, 8.821, 18.514], [3.293, 7.163, 17.961], [6.202, 9.078, 16.314], [1.638, 4.279, 16.175], [9.166, 4.932, 13.329], [2.046, 8.973, 17.282], [4.805, 7.196, 16.326], [6.918, 0.43, 20.127], [5.094, 9.29, 14.319], [4.89, 0.487, 16.392], [9.955, 8.826, 18.792], [5.339, 2.566, 14.84], [7.487, 6.803, 13.467], [3.792, 0.529, 14.242], [6.899, 3.464, 20.505], [10.396, 8.218, 16.226], [4.501, 2.011, 18.797], [4.973, 6.348, 13.929], [7.252, 5.671, 19.315], [10.211, 1.123, 14.056], [7.482, 8.552, 19.705], [2.25, 9.606, 12.992]]}, "structure_after_r2SCAN": {"cell_angstrom": [10.5, 10.5, 30.0], "elements": "O Si Si O O Si Si O O Si O O Si O O O O O Si O O O O O O O O O Si O O Si O O O Si Si O O O Si O O O Si O O Si O O Si Si Si O Si O O O O Si O O Si Si Si O Si Si O O O O O O Hf O Hf Hf O O O O Hf Hf O Hf O O O O O O Hf Hf O O Hf Hf O O Hf O O Hf Hf O O O O Hf Hf O O Hf O O Hf O O O O O Hf O O Hf O Hf O Hf O O O O Hf O O O Hf O O O O Hf O Th Th Th Th O O O O O O O O Th O Th O Ba O Ba O O", "tags": "0111010000010110100011110101010100000000111101111010001110010101110110011122112221212211122212112211221222211112112111221212121112222212112211211111111111111111111111", "positions_angstrom": [[0.079, 10.281, 7.826], [6.867, 2.764, 13.686], [7.9, 6.06, 10.289], [0.727, 3.413, 9.903], [1.404, 2.57, 7.622], [7.227, 3.597, 9.116], [5.028, 10.358, 7.19], [2.867, 2.865, 5.512], [10.083, 4.404, 7.845], [9.795, 4.608, 6.234], [2.537, 8.238, 8.594], [8.564, 3.079, 9.762], [1.362, 2.436, 6.0], [8.675, 8.756, 12.152], [4.596, 1.209, 10.808], [9.0, 10.304, 5.667], [7.129, 7.427, 10.437], [5.268, 10.115, 8.769], [1.043, 3.939, 8.422], [8.203, 4.44, 5.883], [8.684, 9.266, 9.577], [2.916, 7.132, 11.847], [3.185, 4.344, 14.241], [1.176, 8.754, 10.592], [4.459, 1.349, 6.886], [6.942, 4.347, 13.308], [0.972, 0.906, 5.61], [3.82, 9.302, 10.903], [0.024, 10.211, 6.188], [4.475, 3.56, 12.091], [4.045, 9.175, 6.657], [5.405, 2.518, 11.308], [6.815, 3.069, 7.666], [0.403, 8.743, 5.667], [2.076, 5.134, 8.027], [9.358, 0.05, 8.878], [3.682, 5.298, 8.249], [0.218, 3.483, 5.473], [10.279, 6.094, 5.784], [7.656, 1.917, 5.547], [2.515, 5.829, 10.943], [9.87, 2.885, 12.076], [8.973, 5.588, 11.272], [2.524, 2.045, 12.992], [0.621, 7.326, 6.407], [3.747, 5.487, 9.879], [6.578, 1.96, 12.27], [5.015, 10.213, 10.359], [6.456, 9.831, 11.021], [2.228, 7.192, 6.196], [2.472, 8.732, 11.654], [4.264, 2.882, 6.358], [7.805, 0.562, 6.412], [8.265, 0.832, 7.957], [9.93, 2.603, 10.516], [5.957, 3.313, 10.033], [7.33, 5.249, 9.059], [6.435, 10.212, 6.408], [4.238, 3.925, 7.615], [8.84, 7.94, 13.605], [4.31, 6.599, 7.495], [1.214, 6.289, 10.086], [3.308, 7.849, 7.205], [3.007, 3.55, 12.853], [1.176, 7.719, 9.303], [9.942, 1.014, 10.058], [7.058, 3.302, 6.095], [7.753, 8.897, 10.864], [2.164, 4.585, 11.881], [5.545, 3.432, 5.478], [0.199, 7.421, 7.992], [1.985, 2.098, 18.218], [2.394, 4.823, 18.366], [2.24, 3.293, 20.436], [4.798, 3.33, 22.747], [0.916, 3.333, 24.222], [6.211, 8.758, 20.032], [5.735, 2.114, 16.721], [6.213, 5.085, 22.264], [3.684, 5.08, 22.459], [3.358, -0.171, 24.27], [4.109, 3.294, 16.809], [7.461, 1.579, 23.848], [1.162, 5.048, 20.053], [8.935, 5.081, 22.46], [7.462, 8.579, 23.848], [10.294, 6.758, 20.556], [4.918, 4.97, 18.682], [7.438, 2.851, 17.459], [8.607, 6.829, 24.271], [6.167, 3.333, 24.219], [6.21, 1.583, 22.262], [3.675, 3.301, 18.949], [2.213, 8.578, 23.849], [8.309, 2.489, 14.309], [2.4, 1.104, 15.565], [2.212, 5.079, 23.85], [4.799, 6.83, 22.749], [9.036, 9.091, 14.728], [1.93, 6.263, 16.202], [2.212, 1.579, 23.848], [0.916, -0.167, 24.221], [4.935, 3.321, 20.653], [10.049, 3.33, 22.748], [10.048, 6.832, 22.748], [0.916, 6.835, 24.224], [0.962, 1.584, 22.264], [10.228, 3.384, 20.579], [10.274, -0.208, 20.603], [9.204, 6.74, 18.695], [6.185, 4.992, 20.166], [3.685, 8.579, 22.46], [7.845, 10.249, 17.078], [8.787, 3.433, 18.848], [8.608, -0.171, 24.27], [2.012, -0.196, 19.434], [9.093, 10.142, 18.546], [10.193, 6.996, 13.736], [3.357, 6.827, 24.272], [3.684, 1.582, 22.458], [5.432, 6.886, 20.565], [8.934, 8.581, 22.459], [2.082, 0.186, 17.324], [3.358, 3.329, 24.273], [9.223, 6.923, 16.726], [10.048, -0.169, 22.746], [10.7, 3.771, 14.868], [6.187, 1.507, 20.208], [10.751, 10.307, 16.798], [4.797, -0.169, 22.747], [6.166, -0.166, 24.22], [0.963, 5.085, 22.265], [8.934, 1.581, 22.458], [6.166, 6.833, 24.223], [1.132, 8.608, 20.166], [0.962, 8.583, 22.264], [5.051, -0.172, 20.677], [10.286, 4.895, 18.51], [7.463, 5.079, 23.849], [6.213, 8.583, 22.265], [2.287, 7.008, 19.805], [9.79, 1.614, 18.751], [8.608, 3.329, 24.272], [0.915, 1.648, 20.055], [5.334, 8.568, 18.274], [3.729, 6.893, 17.823], [6.451, 8.837, 16.082], [1.982, 3.965, 16.142], [9.217, 4.71, 13.536], [2.552, 8.79, 16.902], [5.158, 6.967, 16.124], [7.496, 0.119, 19.787], [5.285, 9.155, 14.124], [5.101, 0.268, 16.201], [10.501, 8.435, 18.494], [5.632, 2.32, 14.636], [7.615, 6.933, 13.834], [3.962, 0.383, 14.126], [7.435, 3.159, 20.259], [10.962, 7.978, 15.933], [5.0, 1.706, 18.6], [5.058, 6.348, 13.666], [7.781, 5.38, 19.061], [10.421, 1.043, 14.086], [8.002, 8.258, 19.212], [2.253, 9.474, 13.049]]}, "run_times": ["melt and quench of 2 cells with the learned potential PET-MAD, 64 runs (166 atoms): 2,287 to 4,981 s each on 4 vCPUs (AMD EPYC, Intel Xeon).", "r²SCAN relaxation, 128 runs (166 atoms): 161 to 1,592 s each on 16 vCPUs (AMD EPYC, Intel Xeon).", "HSE06 single point, 4 runs (166 atoms): 442 to 631 s each on 16 vCPUs (AMD EPYC)."]}